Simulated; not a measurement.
{"formula": "CdPd3O4", "space_group": "Pm-3n", "property": "Seebeck coefficient against doping and temperature", "of": {"carriers": "holes"}, "method": {"name": "Boltzmann equation at a constant relaxation time, on HSE06's bands with spin–orbit coupling", "program": "The DFT code and BoltzTraP2 26.3.1", "known_error": "In our tests on five undoped semimetals at 300 K, it had the wrong sign in two, and missed the measured coefficients by 8 to 79 μV/K, while it gave another, Fe₂VAl, a false gap of about 1 eV. In later tests with the DFT code on ScAs and WSi₂, whose bands overlap by over 1 eV, it had the right signs, and missed their small coefficients by up to 7 μV/K. In our tests on 16 doped crystals with gaps under 1 eV in r²SCAN, it missed 66 measured coefficients by 20 μV/K in the median, and nine in ten by under 70. Our tests had bands that were fitted to HSE06's levels at fewer k-points."}, "notes": ["The undoped values hang on the gap, and the coefficient above all on the assumption that electrons and holes have the same relaxation time. At 300 K they hold only for a perfect crystal, since a real one's defects can outnumber so few carriers.", "Each mass is that of one parabolic band with as many holes and the same conductivity or Seebeck coefficient. Those are of the holes alone, and count the undoped crystal's own among them.", "While one sign of carrier conducts, the coefficient depends on how the relaxation time changes with energy, and not on its length. The second set of values has scattering in proportion to the density of states, which in doped crystals missed measurements by more, nearly always falling short, and sometimes had the wrong sign.", "Doping only moves the Fermi level in the static crystal's bands, which is crude at 10²¹ per cm³. Phonon drag and polarons are left out, and whether the crystal can be so doped or so heated isn't calculated."], "caution": "Some of these results are doubtful; see the notes after them.", "values": {"net_doping_per_cm3": [1e+18, 1e+19, 1e+20, 1e+21], "seebeck_coefficient_microvolt_per_K": {"300 K": [526, 348, 191, 111], "600 K": [-58, 283, 328, 173], "900 K": [-47, 15, 316, 209]}, "seebeck_coefficient_with_scattering_by_density_of_states_microvolt_per_K": {"300 K": [382, 232, 83, 47], "600 K": [-286, -169, 172, 102], "900 K": [-214, -217, -60, 144]}, "conductivity_over_relaxation_time_1e18_per_ohm_m_s": {"300 K": [0.024, 0.23, 2.1, 20], "600 K": [0.27, 0.3, 2.0, 20], "900 K": [1.4, 1.3, 2.3, 20]}, "undoped_seebeck_coefficient_microvolt_per_K": {"300 K": -211, "600 K": -101, "900 K": -53}, "undoped_seebeck_coefficient_with_scattering_by_density_of_states_microvolt_per_K": {"300 K": -453, "600 K": -287, "900 K": -213}, "undoped_conductivity_over_relaxation_time_1e18_per_ohm_m_s": {"300 K": 0.0052, "600 K": 0.28, "900 K": 1.4}, "undoped_carriers_of_each_sign_per_cm3": {"300 K": 6.6e+16, "600 K": 3.9e+18, "900 K": 2.1e+19}, "fermi_level_below_the_valence_band_top_eV": {"300 K": [-0.09, -0.03, 0.05, 0.17], "600 K": [-0.18, -0.13, -0.01, 0.15], "900 K": [-0.22, -0.21, -0.1, 0.11]}, "conductivity_mass_in_electron_masses": {"300 K": [1.2, 1.2, 1.3, 1.4], "600 K": [1.4, 1.4, 1.4, 1.4], "900 K": [1.4, 1.4, 1.4, 1.4]}, "seebeck_mass_in_electron_masses": {"300 K": [1.4, 1.5, 1.9, 4.1], "600 K": [2.8, 2.9, 3.0, 3.8], "900 K": [3.3, 3.3, 3.3, 3.5]}, "highest_power_factor_over_relaxation_time_1e10_W_per_m_K2_s": {"300 K": 24, "600 K": 61, "900 K": 88}, "doping_at_that_power_factor_per_cm3": {"300 K": 1e+21, "600 K": 1e+21, "900 K": 1e+21}, "seebeck_coefficient_at_that_power_factor_microvolt_per_K": {"300 K": 111, "600 K": 173, "900 K": 209}, "gap_of_these_bands_eV": 0.28}, "structure": {"cell": {"a": 5.758}, "sites": [["Cd", "2a", 0, 0, 0], ["Pd", "6c", 0.25, 0, 0.5], ["O", "8e", 0.25, 0.25, 0.25]], "relaxed_in": "r²SCAN", "starting_structure": "a measured one from the Crystallography Open Database"}, "ground_state": {"method": "r²SCAN", "program": "dft", "energy_above_hull_meV_per_atom": 0, "magnetic_order": "none"}, "notes_on_the_results": {"notes": ["HSE06's levels were calculated at every k-point. A rough fit to them, from r²SCAN's bands, served only to choose the first of those k-points.", "The bands have a gap of 0.28 eV, against an overlap of 0.06 eV in r²SCAN with spin–orbit coupling. HSE06 was made self-consistent on a thin k-mesh, which can widen a narrow gap by about 0.05 eV.", "Within 0.3 eV of their top, the valence bands have maxima at Γ (one valley) and at Γ (one valley, shared by 2 bands, 0.15 eV lower).", "The sums count the calculated bands' states within 1.2 eV of the band edges, with BoltzTraP2's limit on the Fermi function's argument (fd._FD_XMAX) set to 60. For the second set, our script finds the mean squared velocity at each energy in bins of 0.005 meV, on up to eight randomly shifted k-meshes.", "BoltzTraP2 interpolated the bands from 67 k-points that symmetry leaves distinct, and misses further points near the edges by about 1 meV. As a check, the sums were repeated with those further points in the interpolation, and on a coarser mesh of the interpolated bands, each time with other random shifts. That changes the given tables of Seebeck coefficients and conductivities by 1% or less, with a coefficient's size taken as at least 86 μV/K and at most 500.", "If the real crystal has a gap, even HSE06 may leave it too narrow or closed, since the structure was relaxed without one, which can move the bonds that set it.", "The undoped crystal's own electrons and holes change the coefficient by 10 μV/K or more up to 10¹⁸ per cm³ at 300 K, up to 10¹⁹ at 600 K and up to 10²⁰ at 900 K, and the second set's often at heavier doping and lower temperature too. Those values, of which some even have their sign reversed, hang on the gap, and on giving electrons and holes the same relaxation time.", "The highest power factor is sought among the dopings of 10¹⁷ to 10²¹ per cm³ that give the coefficient the carriers' own sign, and leave the Fermi level within 0.5 eV of the gap. At 300, 600 and 900 K it is still rising at one of those limits.", "The remaining notes are on the crystal's structure and ground state.", "The ground state's bands, in r²SCAN, touch or overlap only slightly, and that functional can close a real gap."]}, "run_times": {"this_property": ["r²SCAN+SOC single point with band energies, 6 runs (16 atoms, 7×7×7 k-mesh): from 11 s (bands at 19 k-points) to 87 s (bands at 65 k-points) on 16 vCPUs, summing to 3.4 min.", "Gaussian-process model of a hybrid's correction to the bands, 5 runs: 1 to 2 s each on 4 vCPUs, summing to 6 s.", "HSE06+SOC single point with band energies, 8 runs (16 atoms, 3×3×3 k-mesh, light settings): from 39 s (bands at 6 k-points) to 2.4 min (bands at 9 k-points) on 32 vCPUs, summing to 11 min.", "HSE06+SOC single point with band energies, 3 runs (16 atoms, 3×3×3 k-mesh, light settings): from 2.9 min (bands at 46 k-points) to 9.8 min (bands at 45 k-points) on 32 vCPUs (Intel Xeon), summing to 18 min.", "BoltzTraP2, band interpolation and Boltzmann transport, 3 runs (16 atoms, 5 bands): from 8 s (95 irreducible k-points) to 25 s (67 irreducible k-points) on 4 vCPUs (AMD EPYC), summing to 45 s.", "BoltzTraP2, band interpolation and search for valleys (16 atoms, 5 bands, 67 irreducible k-points): 3 s on 4 vCPUs (AMD EPYC).", "Together these used 17 vCPU-hours."]}}